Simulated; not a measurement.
{"formula": "FeNi2", "space_group": "C2/m", "property": "magnetic ground state among collinear orders", "method": {"name": "r²SCAN", "program": "dft", "known_error": "On metals of V to Ni other than oxides and halides in our tests, it told rightly whether a magnet has a net moment or is an antiferromagnet in 82 of 96, made strong magnets' net moments 14% too large on average, and gave moments to 13 of 22 that have no magnetic order. Its competing phases and elements may have used one too. Put on one zero, their energies agreed within 0.13 meV per atom in nine of ten, but about one magnetic run in fifty ended in another state."}, "notes": ["The moments are spins alone, and a site's is that within a sphere whose radius is about 0.4 of its atom's shortest bond.", "A label such as Ni1 counts that element's sites, in the structure's order.", "Moments that are too large can reverse the polarisation's sign, as they do in iron.", "r²SCAN puts the magnetic metals Cr, Fe and Co too low in energy beside many of their compounds, so one that has been made can seem unstable, most of all where that element is among its competing phases.", "In our tests r²SCAN made most magnetic metals' net moments too large, a few by over half. A weak moment can be several times too large, and even a large one may not be real."], "caution": "Some of these results are doubtful; see the notes after them.", "structure": {"cell": {"a": 7.839, "b": 3.545, "c": 4.971, "beta": 106.89}, "sites": [["Fe", "4i", 0.3406, 0, 0.1814], ["Ni", "2a", 0, 0, 0], ["Ni", "2c", 0, 0, 0.5], ["Ni", "4i", 0.3319, 0, 0.6742]], "relaxed_in": "r²SCAN", "starting_structure": "a calculated one from the Alexandria database"}, "values": {"magnetic_order": "ferromagnetic", "kind_of_order_is_decided_in_this_method": true, "net_moment_μB_per_formula_unit": 4.45, "magnetisation_T": 1.57, "site_moments_μB": {"Fe": 3.11, "Ni1": 0.83, "Ni2": 0.75, "Ni3": 0.79}, "spin_polarisation_at_fermi_level_percent": -56, "list_of_orders": [{"order": "parallel spins", "energy_meV_per_magnetic_atom": 0}, {"order": "spins opposed in none of the Fe–Fe pairs at 2.63 Å, all at 3.42 Å and none at 3.49 Å", "energy_meV_per_magnetic_atom": 79}, {"order": "spins opposed in all of the Fe–Fe pairs at 2.63 Å, none at 3.42 Å and all at 3.49 Å", "energy_meV_per_magnetic_atom": 88}, {"order": "spins opposed in all of the Fe–Fe pairs at 2.63 Å, none at 3.42 Å and none at 3.49 Å", "energy_meV_per_magnetic_atom": 100}]}, "measured": ["Measured on FeNi2 (alloy, Fm-3m): saturation moment per atom 1.444 μB (2 K, SQUID)."], "ground_state": {"method": "r²SCAN", "program": "dft", "energy_above_hull_meV_per_atom": 23}, "notes_on_the_results": {"notes": ["By their coarse meshes of k-points, the list's energies can be several meV off.", "The polarisation is averaged over about 0.1 eV, and is negative since it favours the minority spin.", "Another structure of this formula, one from Alexandria in space group I4_1/amd, lies 8 meV per atom below the crystal.", "This is the lowest state found from 15 collinear starts. The list's distances and energies, per Fe or Ni atom, are from rougher runs with fewer k-points, on the structure relaxed from parallel spins. With the two compared states relaxed and with the full k-points, the best other state lies 76 meV per Fe or Ni atom higher. The list leaves out further states, from +107 up."]}}